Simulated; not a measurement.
{"formula": "Ba2CaMg", "space_group": "Imm2", "property": "relaxed structure and formation energy", "method": {"name": "r²SCAN", "program": "dft", "known_error": "On alloys and other crystals with few anions or none in our tests, it missed measured formation enthalpies by 0.05 eV per atom and volumes by 1.5% on average. Its competing phases and elements may have used any of our builds. Put on one zero, their energies agreed within 0.13 meV per atom in nine of ten, but about one magnetic run in fifty ended in another state."}, "notes": ["A learned potential took the relaxation's first steps, and DFT finished it. No distortion of lower symmetry was looked for, except any that an order of spins or orbitals brings, so the crystal may be unstable against one.", "The hull is built from a list of measured and predicted phases of these elements, in the same method. Most of those were relaxed by a learned potential and then loosely by DFT, which in a few left the potential's cell as it was.", "The states at the Fermi level are averaged over about 0.1 eV.", "A label such as Ba1 counts that element's sites, in the structure's order.", "The formation energy is relative to bcc Ba, fcc Ca and hcp Mg."], "caution": "Some of these results are doubtful; see the notes after them.", "structure": {"cell": {"a": 4.377, "b": 6.591, "c": 13.334}, "sites": [["Ba", "2a", 0, 0, 0], ["Ba", "2b", 0, 0.5, 0.2071], ["Ca", "2a", 0, 0, 0.4227], ["Mg", "2b", 0, 0.5, 0.7282]], "relaxed_in": "r²SCAN", "before_relaxation": {"source": "a calculated one from the Alexandria database", "space_group": "Imm2", "cell": {"a": 4.363, "b": 6.523, "c": 13.276}, "sites": [["Ba", "2a", 0, 0, 0], ["Ba", "2b", 0, 0.5, 0.2064], ["Ca", "2a", 0, 0, 0.4244], ["Mg", "2b", 0, 0.5, 0.7256]]}}, "values": {"formation_energy_eV_per_atom": 0.0, "energy_above_hull_meV_per_atom": 50, "cohesive_energy_eV_per_atom": 1.97, "band_gap_eV": 0.0, "states_at_fermi_level_per_eV_per_atom": 0.77, "unenhanced_sommerfeld_coefficient_mJ_per_K2_per_mol_of_atoms": 1.81, "density_g_per_cm3": 2.93, "volume_Å3_per_atom": 48.08, "magnetic_order": "ferromagnetic", "kind_of_order_is_decided_in_this_method": false, "net_moment_μB_per_formula_unit": 0.56, "dimensions_of_bonding": 3, "is_polar": true, "nearest_neighbours_Å": {"Ca–Mg": 3.39, "Ba–Mg": 3.75}, "neighbours": {"Ba1": "2 Mg at 3.75 Å, 4 Ca at 4.09 Å and 6 Ba (2 at 4.30, 2 at 4.38 and 2 at 4.48 Å)", "Ba2": "4 Mg at 3.97 Å, 6 Ba (2 at 4.30, 2 at 4.38 and 2 at 4.48 Å) and 4 Ca (2 at 4.37 and 2 at 4.38 Å)", "Ca": "2 Mg at 3.39 Å (80° apart), 8 Ba (4 at 4.09, 2 at 4.37 and 2 at 4.38 Å) and 2 Ca at 4.38 Å [distorted anticuboctahedron]", "Mg": "2 Ca at 3.39 Å (80° apart) and 6 Ba (2 at 3.75 and 4 at 3.97 Å)"}, "lowest_mixture_of_other_formulas": [{"formula": "Ba", "share_of_atoms": 0.5}, {"formula": "CaMg2", "space_group": "P6_3/mmc", "share_of_atoms": 0.375, "formation_energy_eV_per_atom": -0.131, "structure_is_from": "the Materials Project"}, {"formula": "Ca", "share_of_atoms": 0.125}], "energy_above_that_mixture_meV_per_atom": 50}, "notes_on_the_results": {"notes": ["Another structure of this formula, one from Alexandria in space group P4/mmm, lies 13 meV per atom below the crystal. That structure has a formation energy of −0.013 eV per atom and 48.0 Å³ per atom, and is listed with 4 atoms in its primitive cell. On its own mesh of k-points, that structure's gap is zero in r²SCAN.", "The magnetic order is undecided, since a rougher run with opposed spins, which are slight within the atomic spheres, ended near or below parallel spins and wasn't followed up. DFT often gives a metal weak moments that the real one lacks, so this one's may not be real."]}, "run_times": {"relaxation_and_ground_state": ["The learned potential PET-MAD, first guess at the structure, which DFT may not use (4 atoms): 10 s on 4 vCPUs (AMD EPYC).", "r²SCAN single point, 8 runs: from 8 s (4 atoms, 160 k-points, light settings) to 80 s (8 atoms, 80 k-points, spin-polarised, light settings) on 4 vCPUs (Intel Xeon), summing to 5.7 min.", "r²SCAN single point, 2 runs (8 atoms, 120 k-points, spin-polarised, light settings): 29 to 30 s each on 16 vCPUs (Intel Xeon).", "r²SCAN relaxation, 3 runs (4 atoms): from 21 s (192 k-points, spin-polarised, 5 steps) to 2.3 min (1,080 k-points, spin-polarised, 6 steps) on 16 vCPUs (Intel Xeon), summing to 3.1 min.", "r²SCAN relaxation (4 atoms, 192 k-points, 6 steps): 29 s on 4 vCPUs (Intel Xeon).", "r²SCAN single point with band energies (4 atoms, 1,080 k-points, bands at 193 k-points, spin-polarised): 43 s on 16 vCPUs (Intel Xeon).", "Together these used 1.7 vCPU-hours."]}}